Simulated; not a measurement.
{"formula": "Sr2Pd3PtSn4", "space_group": "P-4m2", "property": "orbital make-up of the electronic states", "method": {"name": "r²SCAN, with Löwdin's projections of the states", "program": "our DFT code", "known_error": "In our tests on 61 crystals, our DFT code and VASP agreed within 0.05 eV on a centre and 1 point on a share nine times in ten, but another choice of orbitals often changes a share by 10 to 60% of itself, and typically moves a centre by 0.1 eV, or by 0.3 for an early metal's d and 0.7 for a metal's p."}, "notes": ["Our DFT code projects the states on free atoms' orbitals, made orthogonal by Löwdin's method, and our own script averages over energy, so counts and shares are approximate.", "A shell's centre is the mean energy of the middle 80% of its filled states, over all its element's atoms, and its marks are the means around their 10% and 90% points. Its count includes its share of the bonds, so a formally empty shell has one too.", "Energies are from the Fermi level, and states are counted down to −12 eV, or −17 for Sn 5s and Sn 5p. A shell may have gaps between its marks, so its centre is a mean and needn't be a level. Weight in a distant band can pull a mark far out, and the centre too.", "Densities of states are of both spins, and are converged to about 5%, except beside narrow peaks and in dips. Those at the Fermi level are averaged over about 0.1 eV, so beside a steep edge they take in its tail.", "The rest of the states lies in shells that aren't named, such as most elements' outer s, or in no orbital, as between the atoms. Most metals' empty p shells aren't projected on, so their neighbours' counts and shares take in part of that weight.", "The empty d shell of Sr is projected on for the shares, and not for the counts.", "The d shell of Sr is wide enough to take in part of the neighbours' states, so its weight at the Fermi level can be too high.", "These states are calculated without spin–orbit coupling, which would split Pt 5d and Sn 5p."], "structure": {"cell": {"a": 4.619, "c": 10.887}, "sites": [["Sr", "2g", 0, 0.5, 0.2445], ["Pd", "1a", 0, 0, 0], ["Pd", "2g", 0, 0.5, 0.6318], ["Pt", "1b", 0.5, 0.5, 0], ["Sn", "1c", 0.5, 0.5, 0.5], ["Sn", "1d", 0, 0, 0.5], ["Sn", "2g", 0, 0.5, 0.8773]], "relaxed_in": "r²SCAN", "starting_structure": "a calculated one from the Alexandria database"}, "values": {"filled_shells": {"Pd 4d": {"electrons_per_atom": 9.4, "centre_eV": -3.28, "lower_mark_eV": -4.5, "upper_mark_eV": -2.0}, "Pt 5d": {"electrons_per_atom": 9.1, "centre_eV": -3.32, "lower_mark_eV": -4.7, "upper_mark_eV": -1.8}, "Sn 5s": {"electrons_per_atom": 1.5, "centre_eV": -7.56, "lower_mark_eV": -9.4, "upper_mark_eV": -2.0}, "Sn 5p": {"electrons_per_atom": 2.9, "centre_eV": -2.9, "lower_mark_eV": -5.5, "upper_mark_eV": -0.4}}, "states_at_the_fermi_level_per_eV_per_atom": 0.44, "mean_states_per_eV_per_atom_in_ranges_from_the_fermi_level": {"−1.5 to 0 eV": 0.49, "−0.3 to 0 eV": 0.49, "0 to 0.3 eV": 0.41, "0 to 1.5 eV": 0.4}, "shares_at_the_fermi_level_percent": {"Sn 5p": 45, "Sr 4d": 19, "Pd 4d": 16, "Pt 5d": 8, "Sn 5s": 5, "the rest": 8}, "states_at_the_fermi_level_per_eV_per_atom_of_its_element": {"Sr 4d": 0.41, "Pd 4d": 0.24, "Pt 5d": 0.34, "Sn 5s": 0.054, "Sn 5p": 0.5}}, "ground_state": {"method": "r²SCAN", "program": "our DFT code", "energy_above_hull_meV_per_atom": 11, "magnetic_order": "none"}, "notes_on_the_results": {"notes": ["Within 1.5 eV of the Fermi level the density of states, per eV and atom and averaged over about 0.1 eV, is highest (0.57) at −0.75 eV. Within 1.5 eV of the Fermi level it is lowest (0.32) at the upper end of that range."]}, "run_times": {"this_property": ["Our DFT code, r²SCAN single point with density of states, 2 runs (10 atoms, 256 k-points, 1,176-point k-mesh for the density of states): 34 to 41 s each on 16 vCPUs (AMD EPYC).", "Of these, the runs added for the analysis of the shells (methods run: r²SCAN) used 11 vCPU-minutes.", "Of these, the runs added for the analysis of the Fermi level (methods run: r²SCAN) used 9.1 vCPU-minutes.", "A calculation may also rest on runs that weren't added for it."]}}